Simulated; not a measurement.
{"formula": "Li3Sm2TmSe6", "space_group": "C2/m", "property": "effective masses", "method": {"name": "r²SCAN without spin–orbit coupling or phonons, as the bare bands' conductivity masses, averaged over each edge's carriers at 300 K", "program": "Our DFT code and BoltzTraP2 26.3.1", "known_error": "We have no test with 4f electrons in the core, and in our tests against HSE06 with spin–orbit coupling, r²SCAN's mean masses were 8% off for the electrons of 12 semiconductors and 13% off for the holes of nine, which were mostly too light."}, "notes": ["A carrier's mass is the harmonic mean over directions.", "The distance to the next band is the least at one k-point, among the states within 0.1 eV of the edge.", "Real 4f levels, which are left out, can lie within the gap, and then take the place of a band edge.", "Coordinates of k are in the reciprocal axes of the conventional cell.", "The remaining notes are on the crystal's structure and ground state.", "Sm and Tm are calculated as trivalent, with their 4f electrons held in the core, so those moments and levels are left out. Their PAW files are pslibrary's, regenerated with an added f projector that was set by agreement with VASP.", "Sm's empty 4f level may really lie below the conduction band, and narrow the gap. Tm's empty 4f level may really lie below the conduction band, and narrow the gap.", "The gap in r²SCAN is typically 20 to 30% too narrow, by our tests."], "structure": {"cell": {"a": 7.095, "b": 12.293, "c": 6.918, "beta": 109.93}, "sites": [["Li", "2a", 0, 0, 0], ["Li", "4g", 0, 0.3367, 0], ["Sm", "4h", 0, 0.1669, 0.5], ["Tm", "2d", 0, 0.5, 0.5], ["Se", "4i", 0.259, 0, 0.7517], ["Se", "8j", 0.2466, 0.3377, 0.7535]], "relaxed_in": "r²SCAN", "starting_structure": "a calculated one from the Alexandria database"}, "values": {"electron_mass_mₑ": 0.45, "electron_masses_by_direction_mₑ": {"along b": 0.42, "along a": 0.42, "normal to the ab plane": 0.53}, "electron_density_of_states_mass_mₑ": 1.1, "effective_density_of_conduction_states_at_300_K_per_cm3": 3.1e+19, "conduction_bottom_at": "zone-boundary point k = (0, 1, 0)", "distance_to_the_next_conduction_band_eV": 0.53, "hole_mass_mₑ": 0.76, "hole_masses_by_direction_mₑ": {"normal to the ab plane": 0.35, "along b": 1.9, "along a": 1.9}, "hole_density_of_states_mass_mₑ": 2.0, "effective_density_of_valence_states_at_300_K_per_cm3": 7.1e+19, "valence_top_at": "Γ", "distance_to_the_next_valence_band_eV": 0.07}, "ground_state": {"method": "r²SCAN", "program": "our DFT code", "energy_above_hull_meV_per_atom": 3, "magnetic_order_without_4f_moments": "none"}, "run_times": {"this_property": ["Our DFT code, r²SCAN single point with band energies, 6 runs (12 atoms, 36 k-points): from 14 s (bands at 134 k-points) to 20 s (bands at 320 k-points) on 16 vCPUs (Intel Xeon), summing to 1.8 min.", "Our DFT code, r²SCAN single point with band energies (12 atoms, 36 k-points, bands at 1 k-point): 19 s on 4 vCPUs (Intel Xeon).", "BoltzTraP2, band interpolation and Boltzmann transport (12 atoms, 5 bands, 719 irreducible k-points): 29 s on 4 vCPUs (AMD EPYC).", "Together these used 31 vCPU-minutes."]}}